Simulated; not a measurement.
{"formula": "Ti3Nb2C4", "space_group": "C2/m", "property": "orbital make-up of the electronic states", "method": {"name": "r²SCAN, with Löwdin's projections of the states", "program": "our DFT code", "known_error": "In our tests on 61 crystals, our DFT code and VASP agreed within 0.05 eV on a centre and 1 point on a share nine times in ten, but another choice of orbitals often changes a share by 10 to 60% of itself, and typically moves a centre by 0.1 eV, or by 0.3 for an early metal's d and 0.7 for a metal's p."}, "notes": ["Our DFT code projects the states on free atoms' orbitals, made orthogonal by Löwdin's method, and our own script averages over energy, so counts and shares are approximate.", "A shell's centre is the mean energy of the middle 80% of its filled states, over all its element's atoms, and its marks are the means around their 10% and 90% points. Its count includes its share of the bonds, so a formally empty shell has one too.", "Energies are from the Fermi level, and states are counted down to −17 eV. A shell may have gaps between its marks, so its centre is a mean and needn't be a level. Weight in a distant band can pull a mark far out, and the centre too.", "Densities of states are of both spins, and are converged to about 5%, except beside narrow peaks and in dips. Those at the Fermi level are averaged over about 0.1 eV, so beside a steep edge they take in its tail.", "The rest of the states lies in shells that aren't named, such as most elements' outer s, or in no orbital, as between the atoms. Most metals' empty p shells aren't projected on, so their neighbours' counts and shares take in part of that weight."], "structure": {"cell": {"a": 10.224, "b": 3.111, "c": 7.549, "beta": 119.14}, "sites": [["Ti", "2a", 0, 0, 0], ["Ti", "4i", 0.2068, 0, 0.8134], ["Nb", "4i", 0.3963, 0, 0.6116], ["C", "4i", 0.2, 0, 0.2977], ["C", "4i", 0.398, 0, 0.1004]], "relaxed_in": "r²SCAN", "starting_structure": "a calculated one from the Alexandria database"}, "values": {"filled_shells": {"Ti 3d": {"electrons_per_atom": 2.8, "centre_eV": -3.0, "lower_mark_eV": null, "upper_mark_eV": -0.7}, "Nb 4d": {"electrons_per_atom": 4.0, "centre_eV": null, "lower_mark_eV": null, "upper_mark_eV": -0.6}, "C 2p": {"electrons_per_atom": 3.3, "centre_eV": -3.73, "lower_mark_eV": -5.4, "upper_mark_eV": -2.1}}, "states_at_the_fermi_level_per_eV_per_atom": 0.31, "mean_states_per_eV_per_atom_in_ranges_from_the_fermi_level": {"−1.5 to 0 eV": 0.37, "−0.3 to 0 eV": 0.33, "0 to 0.3 eV": 0.36, "0 to 1.5 eV": 0.37}, "shares_at_the_fermi_level_percent": {"Nb 4d": 46, "Ti 3d": 40, "C 2p": 11, "the rest": 4}, "states_at_the_fermi_level_per_eV_per_atom_of_its_element": {"Ti 3d": 0.37, "Nb 4d": 0.63, "C 2p": 0.077}}, "ground_state": {"method": "r²SCAN", "program": "our DFT code", "energy_above_hull_meV_per_atom": 4, "magnetic_order": "none"}, "notes_on_the_results": {"notes": ["Part of Nb 4d lies far down, among the s bands, which pull its lower mark down to −8.5 eV, and can pull its centre too, which comes out at −3.31 eV, so neither is given as a value.", "Part of Ti 3d lies far down, among the s bands, which pull its lower mark down to −7.9 eV, so that isn't given as a value.", "Within 1.5 eV of the Fermi level the density of states, per eV and atom and averaged over about 0.1 eV, is highest (0.68) at −1.40 eV. It stays above half of that from −1.63 to −1.18 eV. Within 1.5 eV of the Fermi level it is lowest (0.28) at −0.70 eV."]}, "run_times": {"this_property": ["Our DFT code, r²SCAN single point with density of states (9 atoms, 12×12×12 k-mesh, 23×23×23 k-mesh for the density of states): 80 s on 16 vCPUs (AMD EPYC)."]}}